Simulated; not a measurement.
{"formula": "Ba3Ga2Sb4", "space_group": "C2/c", "property": "band gap under pressure", "method": {"name": "r²SCAN+rVV10, from cells of slightly less and more volume with the shape and atoms relaxed, at 0 K", "program": "dft", "known_error": "In our tests of r²SCAN on nine mostly stiff crystals without moments, the gap's dE/d ln V was on average 1.0 eV from the measured one and its dE/dP 7 meV per GPa, though a soft crystal's error per GPa can be many times that."}, "notes": ["The slopes leave out spin–orbit coupling, which can change them.", "The remaining notes are on the crystal's structure and ground state.", "Without spin–orbit coupling, a narrow gap in r²SCAN+rVV10 of a compound of Sb, Te, Hg or Tl can be too wide as well as too narrow.", "With spin–orbit coupling a gap in r²SCAN+rVV10 is usually too narrow, so it needn't be nearer the real one than the gap without."], "caution": "Some of these results are doubtful; see the notes after them.", "structure": {"cell": {"a": 14.946, "b": 11.566, "c": 7.437, "beta": 90.32}, "sites": [["Ba", "4e", 0, 0.1029, 0.25], ["Ba", "8f", 0.1244, 0.3757, 0.5369], ["Ga", "8f", 0.2038, 0.1178, 0.9278], ["Sb", "8f", 0.1209, 0.321, 0.0238], ["Sb", "8f", 0.1577, 0.0838, 0.5837]], "relaxed_in": "r²SCAN+rVV10", "starting_structure": "a calculated one from the Alexandria database"}, "values": {"gap_slope_with_pressure_meV_per_GPa": -16.2, "gap_slope_with_log_volume_eV": 0.56, "least_direct_gap_slope_with_log_volume_eV": 0.34, "hydrostatic_bulk_modulus_GPa": 34.7}, "ground_state": {"method": "r²SCAN+rVV10", "program": "dft", "energy_above_hull_meV_per_atom": 46, "band_gap_eV": 0.56, "band_gap_with_spin_orbit_eV": 0.45, "magnetic_order": "none"}, "notes_on_the_results": {"notes": ["With 2% less and more volume (steps of 0.02 in ln V), and the shape and atoms relaxed, the pressure changes by +0.73 and −0.66 GPa, which is a bulk modulus of 34.7 GPa. Each 1% of volume changes a by 0.33%, b by 0.25% and c by 0.42%, and the angles too.", "The r²SCAN+rVV10 gap changes by −10 meV when squeezed and by +12 meV when stretched, so dE/d ln V is 0.56 eV and dE/dP is −16.2 meV per GPa.", "The least direct gap changes by −6 meV when squeezed and by +7 meV when stretched, so its dE/d ln V is 0.34 eV and its dE/dP is −9.8 meV per GPa.", "A slope of under 1 eV in the volume is within the method's error, so even its sign is unsure."]}, "run_times": {"this_property": ["r²SCAN+rVV10 relaxation in a fixed cell, 9 runs (18 atoms, 72 k-points): from 22 s (1 step) to 65 s (4 steps) on 16 vCPUs, summing to 6.4 min.", "r²SCAN+rVV10 single point with band energies, 3 runs (18 atoms, 48 k-points, bands at 43 k-points): 25 to 61 s each on 16 vCPUs (Intel Xeon), summing to 2.0 min.", "Together these used 2.2 vCPU-hours."]}}